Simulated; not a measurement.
{"formula": "CrCoP2", "space_group": "P2_1/m", "property": "magnetocrystalline anisotropy and orbital moments", "method": {"name": "r²SCAN with spin–orbit coupling, in the projected form, by second variation, summed by tetrahedra", "program": "dft", "known_error": "On 20 ferromagnetic metals in our tests, given their measured structures and orders, it had the measured easy direction for 16 and the anisotropy constant within a factor of two for 10, but another order can reverse its sign. r²SCAN has no unique form for spins that can tilt. On 60 random magnets with small cells, in the DFT code but with smearing, older PAW data and coarser k-meshes, the spin–orbit part in its multicollinear form, which we trust less, differed from the projected form's by a median of 21%, and had the other sign for 6. In the projected form, second variation came within 10% of self-consistent runs for 56 of the 58 of those that had both."}, "notes": ["These values belong to the calculated collinear order, which may well not be the real one, and another order would have others.", "In the calculated order, spins are opposed in all of the Cr–Cr pairs at 3.10 Å and in none at 3.43 Å. The real crystal's pattern can be another.", "The anisotropy is for 0 K, and includes the dipolar energy. We haven't tested the orbital moments against measurements.", "An element's sites are numbered as they come in the structure.", "The remaining notes are on the crystal's structure and ground state.", "r²SCAN puts the magnetic metals Cr, Fe and Co too low in energy beside many of their compounds, so one that has been made can seem unstable, most of all where that element is among its competing phases.", "r²SCAN can give a metal moments that are too large, or that the real one lacks, and can choose the wrong order."], "caution": "The crystal's structure or ground state is in some doubt; see the notes after the results.", "values": {"anisotropy_constant_MJ_per_m3": 0.064, "anisotropy_energy_meV_per_magnetic_atom": 0.021, "easy_axis": "b", "hard_axis": "[2 0 −1]", "direction_is_clear_of_the_k_point_error": true, "orbital_moments_μB": {"spins along b": {"Cr": 0.0, "Co": 0.02}, "spins along [203]": {"Cr": -0.004, "Co": 0.016}}}, "structure": {"cell": {"a": 5.099, "b": 3.435, "c": 5.904, "beta": 89.89}, "sites": [["Cr", "2e", 0.002, 0.25, 0.219], ["Co", "2e", 0.5046, 0.25, 0.2636], ["P", "2e", 0.2489, 0.25, 0.5827], ["P", "2e", 0.6944, 0.25, 0.9144]], "relaxed_in": "r²SCAN", "starting_structure": "a calculated one from the Open Quantum Materials Database"}, "ground_state": {"method": "r²SCAN", "program": "dft", "energy_above_hull_meV_per_atom": 58, "magnetic_order": "antiferromagnetic"}, "notes_on_the_results": {"notes": ["Spin–orbit coupling is added to the collinear state by second variation. In r²SCAN the spin moments within atomic spheres are Cr ±2.49, Co ±0.41, P1 ±0.10 μB. The magnetic atoms are taken to be those of Cr.", "The easiest direction is b. Spins along [203] cost 0.0206 meV per magnetic atom more, and along [2 0 −1], the hardest, 0.1202. The barrier between the first two is K = 0.064 MJ/m³, to within about 0.013 from the k-points and how they are summed.", "In meV per magnetic atom, the energy along [203] less that along b is made of −0.022 from spin–orbit coupling in second variation with smearing, +0.002 from removing the smearing and +0.041 from the dipolar fields between the atoms (without a sample's shape). Half the change in each element's spin–orbit energy is Cr −0.003, Co −0.015, P −0.003. That splits what two elements cause together equally between them, and would add up to the first part if second order were exact.", "Orbital moments are means over a site's atoms, projected on orthogonalised (Löwdin) atomic orbitals, in second variation, and positive where parallel to the atom's spin.", "The dipolar part is summed over the spin density of the run without spin–orbit coupling. It leaves out each atom's field on itself, taking an atom to be all the points that lie nearest to it.", "In its projected form, r²SCAN sees the spin density only along the direction that is being tested, so a tilt of the spins away from that direction has no exchange field.", "The finest k-mesh has 1,536 points. The directions' energies are summed on it by tetrahedra, which have no smearing but converge more slowly with the k-mesh. The density, the spin and orbital moments and the elements' shares have a Gaussian smearing of 0.1 eV. The PAW data and the cutoff, of 561 eV, are the defaults of the DFT code.", "The remaining notes are on the crystal's structure and ground state.", "Another structure of this formula, one built by analogy with a form of MnCoP₂, in space group Pmc2_1, lies 25 meV per atom below the crystal."]}, "run_times": {"this_property": ["r²SCAN single point (16 atoms, 192 k-points, spin-polarised): 58 s on 8 vCPUs (Intel Xeon).", "NumPy and SciPy, dipolar sum over the spin density: 11 s on 8 vCPUs (Intel Xeon).", "r²SCAN single point with force-theorem magnetic anisotropy, continued from the converged state (16 atoms, 192 k-points, 1,536-point k-mesh for the non-self-consistent bands, spin-polarised): 14 min on 8 vCPUs (Intel Xeon).", "Together these used 2.1 vCPU-hours."]}}